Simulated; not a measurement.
{"formula": "InMo6Te6", "space_group": "C2/m", "property": "one free layer's structure and bands, and the energy to peel it off the crystal", "method": {"name": "r²SCAN+rVV10", "program": "dft", "known_error": "In our tests its exfoliation energies lay within the wide scatter of measurements for three crystals and 35% under the one measurement for a fourth, and of gapless layers only graphene has been compared, whose work function it put 0.3 eV too low."}, "notes": ["The layer's values leave out spin–orbit coupling.", "The shortest contact between the crystal's layers is Te–Te.", "The layer was relaxed with about 14 Å of vacuum between its images, keeping its symmetry, and wasn't tested for distortions or unstable vibrations. Its cell is converged to about 0.3% by its stress, with any steps made between relaxations in fixed cells.", "The space group and the ground state are the bulk crystal's, as are the sizes of the errors in the later notes, though their warnings about the method hold for the layer too."], "values": {"exfoliation_energy_meV_per_Å2": 21.7, "exfoliation_energy_meV_per_atom": 78, "layer_band_gap_eV": 0.0, "layer_states_at_fermi_level_per_eV_per_atom": 0.44, "layer_work_function_eV": 4.88, "layer_magnetic_order": "none", "layer_thickness_between_outermost_nuclei_Å": 6.39, "layer_strain_when_freed_percent": {"least": -1.5, "greatest": -0.1}, "layer_spacing_in_the_crystal_Å": 7.46, "shortest_contact_between_layers_Å": 3.94}, "structure": {"free_layer": {"layer_group_in_its_standard_setting": "c2/m11", "cell": {"a": 4.567, "b": 10.252, "gamma": 102.87}, "columns": ["element", "x", "y", "height_Å"], "atoms": [["In", 0.0, 0.0, 0.0], ["Mo", 0.2589, 0.5179, -1.508], ["Mo", 0.6873, 0.3746, -0.897], ["Mo", 0.8193, 0.6386, -0.594], ["Mo", 0.1807, 0.3614, 0.594], ["Mo", 0.3127, 0.6254, 0.897], ["Mo", 0.7411, 0.4822, 1.508], ["Te", 0.7684, 0.5368, -3.195], ["Te", 0.1195, 0.239, -1.98], ["Te", 0.4005, 0.8011, -1.337], ["Te", 0.5995, 0.1989, 1.337], ["Te", 0.8805, 0.761, 1.98], ["Te", 0.2316, 0.4632, 3.195]], "relaxed_in": "r²SCAN+rVV10"}, "bulk_crystal": {"cell": {"a": 17.702, "b": 4.571, "c": 9.209, "beta": 111.66}, "sites": [["In", "2a", 0, 0, 0], ["Mo", "4i", 0.161, 0, 0.3987], ["Mo", "4i", 0.2786, 0, 0.6799], ["Mo", "4i", 0.3133, 0, 0.4244], ["Te", "4i", 0.1157, 0, 0.6589], ["Te", "4i", 0.1936, 0, 0.1191], ["Te", "4i", 0.4442, 0, 0.7165]], "relaxed_in": "r²SCAN+rVV10", "starting_structure": "a guess, made by putting other elements into another crystal's structure, and relaxing or resizing it with learned potentials"}}, "ground_state": {"method": "r²SCAN+rVV10", "program": "dft", "energy_above_hull_meV_per_atom": 15, "magnetic_order": "none"}, "run_times": {"this_property": ["r²SCAN+rVV10 single point, 12 runs (13 atoms): from 23 s (72 k-points, cell with vacuum) to 80 s (648 k-points) on 16 vCPUs, summing to 10 min.", "r²SCAN+rVV10 relaxation in a fixed cell, 4 runs (13 atoms, 72 k-points, cell with vacuum): from 29 s (5 steps) to 33 s (6 steps) on 16 vCPUs (AMD EPYC), summing to 2.1 min.", "r²SCAN+rVV10 single point with band energies (13 atoms, 72 k-points, bands at 109 k-points, cell with vacuum): 44 s on 16 vCPUs (AMD EPYC).", "Together these used 3.4 vCPU-hours."]}}